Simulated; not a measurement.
{"formula": "CsPbBr3", "space_group": "P4/mbm", "property": "lattice thermal conductivity", "of": {"temperature_K": 300}, "method": {"name": "harmonic phonons by finite displacements in r²SCAN+rVV10", "program": "Our DFT code for the forces and phonopy 4.13 for the interpolation, with our own scripts for the force constants and sums", "known_error": "In our tests of r²SCAN, 11 of 136 crystals with a measured structure had an imaginary mode, and in 7 crystals whose lowest mode was at 20i to 73i cm⁻¹, VASP's lay within 9 cm⁻¹ of it."}, "notes": ["The vibrations are calculated without spin–orbit coupling, which can shift them with such heavy atoms.", "The remaining notes are on the crystal's structure and ground state.", "Without spin–orbit coupling, the gap in r²SCAN+rVV10 of a halide of Tl or Pb is typically about 10% too narrow.", "With spin–orbit coupling a gap in r²SCAN+rVV10 is usually too narrow, so it needn't be nearer the real one than the gap without."], "caution": "The crystal's structure or ground state is in some doubt; see the notes after the results.", "structure": {"cell": {"a": 8.115, "c": 5.999}, "sites": [["Cs", "2c", 0, 0.5, 0.5], ["Pb", "2a", 0, 0, 0], ["Br", "2b", 0, 0, 0.5], ["Br", "4g", 0.1837, 0.6837, 0]], "relaxed_in": "r²SCAN+rVV10", "starting_structure": "a calculated one from the Materials Cloud three-dimensional crystals database, as copied in the data set Massive Atomic Diversity"}, "values": {"conductivity_W_per_m_K": null}, "ground_state": {"method": "r²SCAN+rVV10", "program": "our DFT code", "energy_above_hull_meV_per_atom": 19, "magnetic_order": "none"}, "notes_on_the_results": {"notes": ["No conductivity was calculated, since the Boltzmann equation needs every phonon to be real.", "There are imaginary modes at 1 of the 7 wavevectors that were calculated. The lowest calculated mode is 15i cm⁻¹ at Z. It has 56% of its kinetic energy on Br and 44% on Cs. So the crystal would probably distort at 0 K, unless zero-point motion prevents it. Heat can make such a structure stable, which harmonic phonons can't show.", "The remaining notes are on the crystal's structure and ground state.", "The crystal lies 19 meV per atom above another structure of this formula, one from the Materials Project in space group Pnma."]}, "run_times": {"this_property": ["Our DFT code, r²SCAN+rVV10 single point (10 atoms, 64 k-points): 10 s on 4 vCPUs (AMD EPYC).", "Our DFT code, r²SCAN+rVV10 single point, 35 runs: from 7 s (10 atoms, 64 k-points) to 36 s (40 atoms, 16 k-points) on 16 vCPUs, summing to 10 min.", "Our DFT code, r²SCAN DFPT permittivity and Born charges with their ground state (10 atoms, 48 k-points, 175-point k-mesh for the density and further k-points of its own for the field's response): 33 s on 16 vCPUs (AMD EPYC).", "phonopy, phonon spectrum and thermal properties from given force constants (10 atoms): 2 s on 4 vCPUs (AMD EPYC).", "phonopy, phonon density of states from given force constants (10 atoms): 2 s on 4 vCPUs (AMD EPYC).", "Together these used 2.9 vCPU-hours."]}}